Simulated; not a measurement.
{"series": "Wet etching by H₂O₂, as an oxidant, with no further water molecules: Ge(SiH₃)–SiH₃, with H or OH on the centre", "what_changes": "the number of OH groups on the centre", "about": "These values are gathered from the members' own records, and the series may have further members that aren't given here. A pair of members is compared in the methods that have both. The methods disagree on it if two put it in opposite orders, each by more than any stated margin, and it's otherwise too close to tell if one is within that margin. Signs are counted likewise. A percentage is null where the mean size is within the margin. Agreement between methods doesn't show that they're right.", "quantities": [{"quantity": "the free-energy barrier at 25 °C, in kJ/mol, as the largest rise from the separate reactants, their complex or an intermediate", "methods_and_checks": ["Each cluster is a free molecule, whose name gives the bond that breaks after a dash, or as atoms 1 and 2 of its SMILES, and one step's rate isn't a film's etch rate. The functionals' values are def2-TZVPD single points by PySCF 2.15.1, in SMD water unless another continuum is named, on B3LYP-D4's structures, which a learned potential proposed, and with B3LYP-D4's vibrations. Any CCSD(T) is Psi4 1.11's DLPNO, with MP2's correction to the basis limit and ωB97M-V's solvation. The separate reactants are the cluster alone, and the etchant with its waters, each at 1 mol/L but for water, which is pure. Every method's barrier is along the path whose top is the lowest found by ωB97M-V, though it may start from a minimum beside that path, and every method's highest free energy is on that same path, which needn't be the lowest by the other methods. These calculations missed their check against measurements. ωB97M-V's barriers are 13 kJ/mol (17%) off on average for molecules in water, and order 49 of 53 clearly different pairs rightly, but its differences are about as far off as the measured ones are large. Against films' etch rates it's 27 kJ/mol (30%) off for Si, Ge and their compounds, and 44 (54%) too low for metals' oxides. It orders only 24 of 35 clear pairs of films rightly, and wrongly makes nitride faster than silica in dilute HF, and Ge slower than Si in H₂O₂.", "In our oxidations by peroxides, ωB97M-V is on average 14 kJ/mol (about 12% of the barrier) above CCSD(T) at 100 highest saddles whose O–O is over 1.7 Å, by up to 49, but on average level with it at 292 shorter ones. So a barrier with a long O–O is probably too high, and its choice between two mechanisms with unlike O–O lengths is unreliable.", "The products' complex is the lowest oxidised form that was found, which may lie further steps beyond the last saddle."], "members": [{"member": "GeH₂(SiH₃)–SiH₃", "note": "Oxidation in one step. Its record lists a doubt.", "ωB97M-V": 159.0, "LC-ωPBE-D3(BJ)": 172.5, "ωB97M-V in C-PCM": 169.0}, {"member": "Ge(SiH₃)(OH)₂–SiH₃", "note": "Oxidation in several steps.", "ωB97M-V": 110.2, "PBE0-D3(BJ)": 111.4, "r²SCAN-D4": 102.2, "LC-ωPBE-D3(BJ)": 129.6, "CCSD(T)": 121.4, "ωB97M-V in C-PCM": 112.8}]}, {"quantity": "the path's highest free energy above the separate reactants at 25 °C, in kJ/mol", "methods_and_checks": ["Each cluster is a free molecule, whose name gives the bond that breaks after a dash, or as atoms 1 and 2 of its SMILES, and one step's rate isn't a film's etch rate. The functionals' values are def2-TZVPD single points by PySCF 2.15.1, in SMD water unless another continuum is named, on B3LYP-D4's structures, which a learned potential proposed, and with B3LYP-D4's vibrations. Any CCSD(T) is Psi4 1.11's DLPNO, with MP2's correction to the basis limit and ωB97M-V's solvation. The separate reactants are the cluster alone, and the etchant with its waters, each at 1 mol/L but for water, which is pure. Every method's barrier is along the path whose top is the lowest found by ωB97M-V, though it may start from a minimum beside that path, and every method's highest free energy is on that same path, which needn't be the lowest by the other methods. These calculations missed their check against measurements. ωB97M-V's barriers are 13 kJ/mol (17%) off on average for molecules in water, and order 49 of 53 clearly different pairs rightly, but its differences are about as far off as the measured ones are large. Against films' etch rates it's 27 kJ/mol (30%) off for Si, Ge and their compounds, and 44 (54%) too low for metals' oxides. It orders only 24 of 35 clear pairs of films rightly, and wrongly makes nitride faster than silica in dilute HF, and Ge slower than Si in H₂O₂.", "In our oxidations by peroxides, ωB97M-V is on average 14 kJ/mol (about 12% of the barrier) above CCSD(T) at 100 highest saddles whose O–O is over 1.7 Å, by up to 49, but on average level with it at 292 shorter ones. So a barrier with a long O–O is probably too high, and its choice between two mechanisms with unlike O–O lengths is unreliable.", "The products' complex is the lowest oxidised form that was found, which may lie further steps beyond the last saddle."], "members": [{"member": "GeH₂(SiH₃)–SiH₃", "ωB97M-V": 159.0, "LC-ωPBE-D3(BJ)": 172.5, "ωB97M-V in C-PCM": 169.0}, {"member": "Ge(SiH₃)(OH)₂–SiH₃", "ωB97M-V": 110.2, "PBE0-D3(BJ)": 111.4, "r²SCAN-D4": 102.2, "LC-ωPBE-D3(BJ)": 129.6, "CCSD(T)": 121.4, "ωB97M-V in C-PCM": 112.8}]}, {"quantity": "the free energy of the whole reaction with the neutral reagent, between separate molecules with no explicit water at 25 °C, in kJ/mol", "methods_and_checks": ["Each cluster is a free molecule, whose name gives the bond that breaks after a dash, or as atoms 1 and 2 of its SMILES, and one step's rate isn't a film's etch rate. The functionals' values are def2-TZVPD single points by PySCF 2.15.1, in SMD water unless another continuum is named, on B3LYP-D4's structures, which a learned potential proposed, and with B3LYP-D4's vibrations. Any CCSD(T) is Psi4 1.11's DLPNO, with MP2's correction to the basis limit and ωB97M-V's solvation. The separate reactants are the cluster alone, and the etchant with its waters, each at 1 mol/L but for water, which is pure.", "Against eight measured equilibria, ωB97M-V's net reactions are 28 kJ/mol (109%) too favourable for the four in which HF replaces a borate's OH, and 6 (47%) off on average for the rest."], "members": [{"member": "GeH₂(SiH₃)–SiH₃", "ωB97M-V": -418.4, "PBE0-D3(BJ)": -397.1, "r²SCAN-D4": -407.7, "LC-ωPBE-D3(BJ)": -411.7, "CCSD(T)": -424.4, "ωB97M-V in C-PCM": -416.4}, {"member": "Ge(SiH₃)(OH)₂–SiH₃", "ωB97M-V": -456.6, "PBE0-D3(BJ)": -434.8, "r²SCAN-D4": -448.8, "LC-ωPBE-D3(BJ)": -449.6, "CCSD(T)": -465.3, "ωB97M-V in C-PCM": -457.1}], "agreement": {"margin": 4.0, "all methods": {"on_each_member's_sign": {"agree": 2, "disagree": 0}, "on_each_pair's_order": {"agree": 1, "disagree": 0}}, "PBE0-D3(BJ) against ωB97M-V": {"on_each_member's_sign": {"agree": 2, "disagree": 0}, "on_each_pair's_order": {"agree": 1, "disagree": 0}, "mean_difference": 21.5, "mean_absolute_difference_as_percent_of_the_mean_size": 4.9, "mean_absolute_difference_in_changes_between_members_as_percent_of_their_mean_size": 1.3}, "r²SCAN-D4 against ωB97M-V": {"on_each_member's_sign": {"agree": 2, "disagree": 0}, "on_each_pair's_order": {"agree": 1, "disagree": 0}, "mean_difference": 9.25, "mean_absolute_difference_as_percent_of_the_mean_size": 2.1, "mean_absolute_difference_in_changes_between_members_as_percent_of_their_mean_size": 7.6}, "LC-ωPBE-D3(BJ) against ωB97M-V": {"on_each_member's_sign": {"agree": 2, "disagree": 0}, "on_each_pair's_order": {"agree": 1, "disagree": 0}, "mean_difference": 6.85, "mean_absolute_difference_as_percent_of_the_mean_size": 1.6, "mean_absolute_difference_in_changes_between_members_as_percent_of_their_mean_size": 0.8}, "CCSD(T) against ωB97M-V": {"on_each_member's_sign": {"agree": 2, "disagree": 0}, "on_each_pair's_order": {"agree": 1, "disagree": 0}, "mean_difference": -7.35, "mean_absolute_difference_as_percent_of_the_mean_size": 1.7, "mean_absolute_difference_in_changes_between_members_as_percent_of_their_mean_size": 7.1}, "ωB97M-V in C-PCM against ωB97M-V": {"on_each_member's_sign": {"agree": 2, "disagree": 0}, "on_each_pair's_order": {"agree": 1, "disagree": 0}, "mean_difference": 0.75, "mean_absolute_difference_as_percent_of_the_mean_size": 0.3, "mean_absolute_difference_in_changes_between_members_as_percent_of_their_mean_size": 6.5}}}]}